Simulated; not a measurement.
{"formula": "BaMnO3", "space_group": "P6_3/mmc", "property": "the electronic and static permittivities, Born charges and optical vibrations at Γ", "method": {"name": "the dielectric response, starting from the crystal as relaxed in PBE+D3", "program": "our DFT code", "run_in": "PBE+D3", "as_run": ["Our DFT code calculated the response to a field and the vibrations at Γ by perturbation theory in PBE+D3, for the relaxed crystal, in its magnetic order and averaged over that order's domains."], "by_quantity": ["birefringence: PBE+D3, of the electrons alone, at long wavelengths; in size", "refractive index: PBE+D3, of the electrons alone, at long wavelengths"], "in_general": "Perturbation theory gives the electronic permittivity and, except in most magnets, the Born charges. Where it can't take the ground state's functional, another stands in. Harmonic vibrations give the ions' part. Against measurements, r²SCAN's electronic permittivity was typically 5% off (HSE06's 2%), at worst 31% high or 66% low, and the top frequency 3%. Across 120 crystals, r²SCAN's static permittivity was typically 4% off below 20, and 21% above. Our DFT code gives the electrons' response and force constants. A repeat uses VASP. Our own scripts take slopes where runs give only forces or Berry phases, impose symmetry and sum rules, find the modes, and apply Gonze and Lee's formulas."}, "notes": ["Our DFT code calculated the response to a field and the vibrations at Γ by perturbation theory in PBE+D3, for the relaxed crystal, in its magnetic order and averaged over that order's domains."], "caution": "Some of these results are doubtful; see the notes after them.", "values": {"electronic_permittivity": 5.8, "static_permittivity": null, "refractive_index": 2.409, "birefringence": 0.805, "lowest_optical_vibration_at_Γ_in_cm⁻¹": 31, "highest_vibration_at_Γ_without_the_longitudinal_shift_in_cm⁻¹": 653, "highest_vibration_at_Γ_with_the_longitudinal_shift_in_cm⁻¹": 663}, "structure": {"cell": {"a": 5.698, "c": 4.787}, "sites": [["Ba", "2c", "1/3", "2/3", 0.25], ["Mn", "2a", 0, 0, 0], ["O", "6h", 0.8499, 0.6998, 0.25]], "relaxed_in": "PBE+D3", "starting_structure": "a calculated one from the Materials Project"}, "notes_on_the_results": {"notes": ["Electronic permittivity ε∞, with the ions held: 4.45 in the plane of a and b and 8.50 along c, with a mean of 5.80. Well below the gap and above the vibrations, the mean gives a refractive index of 2.409, and the birefringence is 0.805, with the higher index for a field along c.", "Born charges in e, as means over directions: Ba +3.07 (principal values +2.70, +3.26 and +3.26), Mn +3.35 (principal values +1.92, +1.92 and +6.23), O −2.14 (principal values −2.97, −2.20 and −1.25).", "The static permittivity is too unsure to count as a result. It rests on a polar vibration so soft, at 31 cm⁻¹, that a small error in the forces would change it by more than a fifth. As calculated, the static permittivity would be 14.6 in the plane of a and b and 133 along c, with a mean of 53.9. The polar vibrations' mean frequency, weighted by what each adds and taken over inverse squares, is only roughly 35 cm⁻¹.", "Optical vibrations at Γ, without the longitudinal shift, run from 31 to 653 cm⁻¹, and number 27. The lowest one's kinetic energy is 43% Ba, 29% Mn and 28% O, and the highest one's 100% O. With the field that a long polar wave brings, the highest frequency in any direction is 663 cm⁻¹, and that vibration's kinetic energy is 67% O and 32% Mn."], "on_the_method": {"caveats": ["The static permittivity is too unsure to count as a result. It rests on a polar vibration so soft, at 31 cm⁻¹, that a small error in the forces would change it by more than a fifth."]}}, "run_times": {"this_calculation": ["Our DFT code, PBE+D3 DFPT Γ-point phonons, permittivity and Born charges with their ground state (20 atoms, 60 k-points, 240-point k-mesh for the field's response in a reduced basis, spin-polarised): 9.0 min on 16 vCPUs (AMD EPYC)."]}}